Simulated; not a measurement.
{"formula": "Ni2Si", "space_group": "P4/nmm", "property": "electric field gradients and quadrupole couplings", "method": {"name": "r²SCAN", "program": "our DFT code", "known_error": "In our tests on 74 crystals, 83 quadrupole couplings of various elements lay typically 10% from the measured ones, and within 25% four times in five, though small ones can be far off."}, "notes": ["The gradients are for atoms at rest. Vzz is the tensor's principal value of largest size. A coupling is the size of eQVzz/h, for the isotope's tabulated quadrupole moment Q (Stone, IAEA, INDC(NDS)-0833, 2021). A site's number counts its element's sites in the structure's order."], "caution": "Some of these results are doubtful; see the notes after them.", "values": {"sites": {"Ni1": {"Vzz_1e21_V_per_m2": 2.57, "asymmetry": 0.0, "Vzz_axis": "along c", "isotope": "61Ni", "quadrupole_coupling_size_MHz": 10.1, "highest_NQR_line_MHz": 5.04}, "Ni2": {"Vzz_1e21_V_per_m2": -1.81, "asymmetry": 0.0, "Vzz_axis": "along c (towards a neighbouring Si)", "isotope": "61Ni", "quadrupole_coupling_size_MHz": 7.09, "highest_NQR_line_MHz": 3.55}, "Si": {"Vzz_1e21_V_per_m2": -2.34, "asymmetry": 0.0}}}, "structure": {"origin_choice": 2, "cell": {"a": 3.404, "c": 5.818}, "sites": [["Ni", "2a", 0.75, 0.25, 0], ["Ni", "2c", 0.25, 0.25, 0.3596], ["Si", "2c", 0.25, 0.25, 0.7395]], "relaxed_in": "r²SCAN", "starting_structure": "a calculated one from the Alexandria database"}, "ground_state": {"method": "r²SCAN", "program": "our DFT code", "energy_above_hull_meV_per_atom": 63, "magnetic_order": "none"}, "notes_on_the_results": {"notes": ["By Löwdin's projections, Ni1's d orbitals hold 8.91 electrons, and dxy + dx²−y² − (dxz + dyz)/2 − dz² is +0.01, with z along the axis of Vzz; Ni2's d orbitals hold 8.91 electrons, and dxy + dx²−y² − (dxz + dyz)/2 − dz² is +0.04, with z along the axis of Vzz. These counts move charge from anions to cations, so they compare only between sites with like neighbours, and to about 0.03 electron. A positive imbalance makes Vzz more positive, but uneven p orbitals, which aren't counted, often outweigh it.", "The gradient at Ni1 and Ni2 is less sure than the known error says. In our repeats of gradients over 0.3 × 10²¹ V/m² that passed our other checks, our DFT code's and VASP's sizes differed by over a quarter at 17 of 48 sites of Ni and 12 of 44 of Ir, against 4% of all others.", "At Si, a coarser mesh of k-points may change the gradient by up to a quarter, or by 0.04 × 10²¹ V/m² where it is small.", "The remaining notes are on the crystal's structure and ground state.", "The crystal lies 63 meV per atom above another structure of this formula, a measured one (COD 2310985) in space group Pnma."]}, "run_times": {"this_property": ["Our DFT code, r²SCAN single point with electric field gradients (6 atoms, 5,780 k-points): 13 s on 16 vCPUs (AMD EPYC).", "Our DFT code, r²SCAN single point with electric field gradients (6 atoms, 2,704 k-points): 19 s on 4 vCPUs (AMD EPYC).", "Our DFT code, r²SCAN single point (6 atoms, 1,200 k-points): 12 s on 4 vCPUs (AMD EPYC).", "Together these used 5.5 vCPU-minutes."]}}